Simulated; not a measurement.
{"material": "ZrO2 with Si on 6.25% of the cation sites, as a (001) film at +3% biaxial strain", "wanted": "its permittivity, stiffness and piezoelectric constants", "series": ["Fluorite oxides with 2 Si on cation sites, in a cell of 32 formula units, as a (001) film at +3% strain: the host changes", "ZrO2 with 2 Si on cation sites, in a cell of 32 formula units, as a (001) film: the strain changes", "ZrO2 with 2 X on cation sites, in a cell of 32 formula units, as a (001) film at +3% strain: the element X changes"], "method": "Plane-wave PAW DFT in our DFT code, at 0 K, in a neutral periodic cell of 32 formula units, Zr30Si2O64, with a smooth cutoff centred at 570 eV (510 in HSE06). Structures were searched with the learned potential PET-MAD, and relaxed on the forces of r²SCAN+rVV10. The cations are in one fixed quasi-random arrangement. The search for the tetragonal phase leans against forms in which Hf and Zr lose their eighth bond, so such a form can lie lower. The film is a bulk cell with no surfaces, whose plane is held at this strain from the same composition's stress-free polar phase (positive is tensile). It can stretch and shear out of that plane. The other phases are clamped to that plane, each in the lowest of the orientations that fit it best. One that wasn't found may last in an orientation that fits less well. Values in r²SCAN, PBEsol and LDA are each relaxed again in that functional, on its own lattice. Gaps are between the last filled and the first empty level on four k-points that include Γ, after a search for lower electronic states, and HSE06's are on the r²SCAN+rVV10 structures. Optical permittivities and Born charges are by perturbation theory, on k-points that our DFT code refines. The ions' harmonic response, the stiffness and the Berry phases are by finite differences on the k-point (¼, ¼, ¼).", "definitions": "Permittivities are relative and at fixed strain, stiffnesses are at fixed field, and piezoelectric constants are the proper ones. All are those of one domain, with no part from moving walls, hopping defects or a change of phase. Axes 1, 2 and 3 are x, y and z, which lie along or near each cell's a, b and c. In the polar phase a is the long axis, and c points along the polarisation as counted from the fluorite structure. The tetragonal phase has a cell like the fluorite's, and its fourfold axis is that of its largest shift, which is usually a. d33f is along the normal of the film, with the plane across it clamped. A mean is a third of the trace. Stiffnesses are the slopes of the stress in the strained state, and C13 is that of σ3. The effective polar frequency is that at which one vibration with all the Born charges' strength would give the ions' part of the permittivity. The shifts are means along axis 3, for a field or a strain along it, and linearity is tested only there. Coordinations are Hoppe's effective ones.", "known_errors": ["Mean errors of r²SCAN+rVV10 against measurements at room temperature, with marks that were set beforehand: monoclinic and polar fluorites' static permittivity, 17% on 4 values (mark 25%); bulk yttria-stabilised zirconia's static permittivity, 21% on 4 values (mark 20%) and 44% on 1 change with doping, which misses; doped tetragonal and cubic films' static permittivity, 41% on 6 values (mark 25%), which misses; yttria-stabilised zirconia's optical permittivity, 9% on 1 value (mark 10%).", "For HfO2 and its alloys alone, the sizes were off by these amounts: static permittivity −31 to +145% (8 values).", "For ZrO2 and its alloys alone, the sizes were off by these amounts: static permittivity −11 to +27% (6 values); optical permittivity +9% (1 value).", "Laboratories differ by up to about half on these permittivities. Stiffnesses, piezoelectric constants, strained films and uncompensated vacancies weren't checked against measurements.", "Against denser k-meshes, in one or two doped cells, the semilocal permittivities, stiffnesses and e33 moved by 0.2% at most, and the shears' e by under 2%, but the one k-point splits tetragonal HfO2's two equal principal values by up to 6%.", "In 16 polar cells VASP, along our DFT code's patterns of shifts, differed on average by 2.9% in the ions' part of ε33, 3.7% in e33 and 0.6% in C33.", "In 3 doped hafnias, the standard deviation between two or three quasi-random arrangements was 0 to 2% in the monoclinic phase's mean static permittivity, 1 to 5% in the polar one's, 18 to 39% in the tetragonal one's and 7 to 43% in e33.", "In 5 doped zirconias, the standard deviation between two or three quasi-random arrangements was 0 to 1% in the monoclinic phase's mean static permittivity, 1 to 10% in the polar one's, 2 to 7% in the tetragonal one's and 3 to 32% in e33."], "phases": {"polar orthorhombic (Pca2₁)": {"not_found": "It relaxed to a structure nearer to the monoclinic phase. It ended 0.21 Å rms from the pure monoclinic phase, with 0 atoms over 0.7 Å from its sites, and 27% of the way to the Pbcn phase."}, "tetragonal (P4₂/nmc)": {"not_found": "It relaxed to a structure nearer to the monoclinic phase. It ended 0.30 Å rms from the pure monoclinic phase, with 2 atoms over 0.7 Å from its sites, and 42% of the way to the tetragonal phase."}, "monoclinic (P2₁/c)": {"orientation": "It has its long axis (when stress-free) in the film's plane and its twofold axis in the film's plane.", "mean_static_permittivity": {"r²SCAN+rVV10": 19.3, "r²SCAN": 19.8, "PBEsol": 20.0, "LDA": 18.9}, "static_permittivity_normal_to_the_film": {"r²SCAN+rVV10": 20.8, "r²SCAN": 21.2, "PBEsol": 21.7, "LDA": 20.5}, "static_permittivity's_principal_values": {"r²SCAN+rVV10": [16.7, 20.1, 21.0], "r²SCAN": [17.1, 20.7, 21.4], "PBEsol": [17.6, 20.8, 21.8], "LDA": [16.6, 19.6, 20.5]}, "mean_optical_permittivity": {"r²SCAN+rVV10": 4.74, "r²SCAN": 4.72, "PBEsol": 5.16, "LDA": 5.15}, "gap_eV": {"r²SCAN+rVV10": 4.17, "r²SCAN": 4.17, "PBEsol": 3.62, "LDA": 3.61, "HSE06": 5.28}, "lattice_constants_A": {"r²SCAN+rVV10": [5.465, 5.2, 5.118], "r²SCAN": [5.488, 5.211, 5.133], "PBEsol": [5.449, 5.189, 5.111], "LDA": [5.394, 5.154, 5.069]}, "what_explains_them_in_r²SCAN+rVV10": {"angles_deg": [90.0, 100.2, 90.0], "volume_per_cation_site_A3": 35.78, "density_g_per_cm3": 5.535, "by_element": {"Si": {"coordination": 4.0, "bond_A": 1.669, "bader_charge_e": 3.29, "mean_born_charge_e": 3.86, "shift_against_O_pm_per_MV_per_cm": 0.3}, "Zr": {"coordination": 6.4, "bond_A": 2.14, "bader_charge_e": 2.68, "mean_born_charge_e": 5.25, "shift_against_O_pm_per_MV_per_cm": 0.66}, "O": {"coordination": 3.0, "bond_A": 2.085, "bader_charge_e": -1.36, "mean_born_charge_e": -2.58}}, "mean_stress_in_the_plane_GPa": 5.5, "effective_polar_frequency_per_cm": 346, "ions'_part_of_the_permittivity_33": {"linear": 16.0, "between fields of ±1 MV/cm": 16.0}}}}, "r²SCAN+rVV10_structure_of_the_monoclinic_phase": {"cell_A": [[10.93, 0.0, 0.0], [0.0, 10.4, 0.0], [-1.818, 0.001, 10.073]], "fractional_positions": {"Si": "0.9830 0.0150 0.9617; 0.2331 0.2421 0.4579", "Zr": "0.9791 0.5281 0.0086; 0.0189 0.2735 0.2294; 0.0093 0.7864 0.2286; 0.9885 0.0325 0.5205; 0.9763 0.5260 0.5062; 0.0170 0.2713 0.7390; 0.0231 0.7702 0.7252; 0.2350 0.2257 0.0150; 0.2336 0.7242 0.9954; 0.2652 0.9918 0.2363; 0.2698 0.4875 0.2257; 0.2267 0.7294 0.5012; 0.2695 0.9831 0.7286; 0.2589 0.4640 0.7249; 0.4802 0.0172 0.0079; 0.4798 0.5146 0.0039; 0.5215 0.2706 0.2356; 0.5109 0.7762 0.2360; 0.4853 0.0214 0.5152; 0.4821 0.5234 0.5037; 0.5201 0.2564 0.7396; 0.5151 0.7664 0.7333; 0.7401 0.2212 0.0203; 0.7250 0.7258 0.0139; 0.7716 0.9832 0.2434; 0.7694 0.4773 0.2324; 0.7310 0.2300 0.5128; 0.7303 0.7291 0.5104; 0.7689 0.9749 0.7364; 0.7644 0.4741 0.7394", "O": "0.1622 0.1518 0.1733; 0.1113 0.3905 0.1002; 0.1392 0.6405 0.1394; 0.0694 0.9293 0.0827; 0.0866 0.1778 0.4268; 0.1991 0.3527 0.3431; 0.0498 0.6648 0.3956; 0.1877 0.8514 0.3295; 0.1270 0.1135 0.6715; 0.0916 0.3892 0.6119; 0.1399 0.6260 0.6401; 0.1129 0.8787 0.5891; 0.0560 0.1438 0.9225; 0.1892 0.3386 0.8482; 0.0547 0.6594 0.8942; 0.1939 0.8433 0.8366; 0.3946 0.1260 0.1470; 0.3628 0.3720 0.0953; 0.3898 0.6268 0.1381; 0.3438 0.8737 0.1008; 0.3113 0.1167 0.4151; 0.4419 0.4082 0.3389; 0.3066 0.5999 0.3922; 0.4367 0.9138 0.3435; 0.4119 0.1001 0.6683; 0.3198 0.3253 0.5820; 0.3863 0.6114 0.6410; 0.3607 0.8633 0.5935; 0.3099 0.0936 0.9028; 0.4378 0.3964 0.8306; 0.3026 0.5830 0.8949; 0.4395 0.8933 0.8474; 0.6396 0.1194 0.1507; 0.6125 0.3709 0.0932; 0.6352 0.6165 0.1454; 0.5973 0.8710 0.0983; 0.5592 0.1557 0.4035; 0.6923 0.3457 0.3433; 0.5541 0.6591 0.4008; 0.6881 0.8491 0.3474; 0.6458 0.1187 0.6486; 0.5964 0.3736 0.6012; 0.6386 0.6198 0.6437; 0.6113 0.8750 0.6004; 0.5728 0.1404 0.9040; 0.6989 0.3297 0.8434; 0.5530 0.6479 0.8964; 0.6922 0.8414 0.8445; 0.8842 0.1399 0.1697; 0.8627 0.3754 0.0943; 0.8886 0.6272 0.1463; 0.8418 0.8632 0.1142; 0.8164 0.1019 0.4112; 0.9440 0.4074 0.3427; 0.8010 0.5948 0.3984; 0.9487 0.9186 0.3490; 0.8861 0.1301 0.6567; 0.8509 0.3754 0.5994; 0.8882 0.6304 0.6444; 0.8613 0.8753 0.6007; 0.8335 0.0717 0.9274; 0.9410 0.4062 0.8470; 0.8027 0.5939 0.9014; 0.9534 0.9127 0.8373"}}, "run_times": ["one phase's search with PET-MAD, and its r²SCAN+rVV10 relaxations in our DFT code, 6 runs (96 atoms): 314 to 563 s each on 4 vCPUs (AMD EPYC).", "one phase's r²SCAN+rVV10 relaxations in our DFT code as a clamped film, with starts and steps from PET-MAD, 3 runs (96 atoms): 322 to 490 s each on 8 vCPUs (Intel Xeon).", "r²SCAN+rVV10 relaxations and responses to fields and strains, for 1 phase, in our DFT code (96 atoms): 952 s on 16 vCPUs (Intel Xeon).", "the phases relaxed again in r²SCAN, in our DFT code, with steps from PET-MAD (96 atoms): 432 s on 8 vCPUs (Intel Xeon).", "r²SCAN relaxations and responses to fields and strains, for 1 phase, in our DFT code (96 atoms): 594 s on 16 vCPUs (AMD EPYC).", "the phases relaxed again in PBEsol, in our DFT code, with steps from PET-MAD (96 atoms): 261 s on 8 vCPUs (Intel Xeon).", "PBEsol relaxations and responses to fields and strains, for 1 phase, in our DFT code (96 atoms): 482 s on 16 vCPUs (Intel Xeon).", "the phases relaxed again in LDA, in our DFT code, with steps from PET-MAD (96 atoms): 94 s on 8 vCPUs (Intel Xeon).", "LDA relaxations and responses to fields and strains, for 1 phase, in our DFT code (96 atoms): 296 s on 16 vCPUs (AMD EPYC).", "HSE06 single points in our DFT code, with a search for lower electronic states (96 atoms): 457 s on 16 vCPUs (Intel Xeon)."]}